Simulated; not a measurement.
{"formula": "AcPd4H6", "space_group": "P1", "property": "orbital make-up of the electronic states", "method": {"name": "r²SCAN, with Löwdin's projections of the states", "program": "our DFT code", "known_error": "In our tests on 61 crystals, our DFT code and VASP agreed within 0.05 eV on a centre and 1 point on a share nine times in ten, but another choice of orbitals often changes a share by 10 to 60% of itself, and typically moves a centre by 0.1 eV, or by 0.3 for an early metal's d and 0.7 for a metal's p."}, "notes": ["Our DFT code projects the states on free atoms' orbitals, made orthogonal by Löwdin's method, and our own script averages over energy, so counts and shares are approximate.", "A shell's centre is the mean energy of the middle 80% of its filled states, over all its element's atoms, and its marks are the means around their 10% and 90% points. Its count includes its share of the bonds, so a formally empty shell has one too.", "Energies are from the Fermi level, and states are counted down to −12 eV, or −17 for Ac 6d. A shell may have gaps between its marks, so its centre is a mean and needn't be a level. Weight in a distant band can pull a mark far out, and the centre too.", "Densities of states are of both spins, and are converged to about 5%, except beside narrow peaks and in dips. Those at the Fermi level are averaged over about 0.1 eV, so beside a steep edge they take in its tail.", "The rest of the states lies in shells that aren't named, such as most elements' outer s, or in no orbital, as between the atoms. Most metals' empty p shells aren't projected on, so their neighbours' counts and shares take in part of that weight.", "The d shell of Ac is wide enough to take in part of the neighbours' states, so its weight in the filled states and at the Fermi level can be too high.", "The f shell of Ac is empty in the free atom, so its count is mixed in from other states, and its weight in the filled states and at the Fermi level depends much on the projection.", "The values leave out spin–orbit coupling."], "structure": {"cell": {"a": 5.162, "b": 5.362, "c": 5.265, "alpha": 95.53, "beta": 106.74, "gamma": 113.75}, "sites": [["Ac", "1a", 0, 0, 0], ["Pd", "1a", 0.2408, 0.5594, 0.7973], ["Pd", "1a", 0.441, 0.7261, 0.3738], ["Pd", "1a", 0.5701, 0.2705, 0.6362], ["Pd", "1a", 0.7969, 0.4412, 0.2298], ["H", "1a", 0.0743, 0.5483, 0.0531], ["H", "1a", 0.149, 0.4317, 0.4458], ["H", "1a", 0.4324, 0.9332, 0.6897], ["H", "1a", 0.5107, 0.4202, 0.9283], ["H", "1a", 0.5969, 0.0729, 0.3349], ["H", "1a", 0.718, 0.5972, 0.515]], "relaxed_in": "r²SCAN", "starting_structure": "a calculated one from the Alexandria database"}, "values": {"filled_shells": {"Ac 6d": {"electrons_per_atom": 1.9, "centre_eV": -3.56, "lower_mark_eV": -7.6, "upper_mark_eV": -0.7}, "Ac 5f": {"electrons_per_atom": 0.4, "centre_eV": -3.74, "lower_mark_eV": -7.3, "upper_mark_eV": -0.7}, "Pd 4d": {"electrons_per_atom": 9.3, "centre_eV": -3.1, "lower_mark_eV": -5.9, "upper_mark_eV": -1.6}, "H 1s": {"electrons_per_atom": 1.1, "centre_eV": -6.27, "lower_mark_eV": -8.2, "upper_mark_eV": -1.4}}, "states_at_the_fermi_level_per_eV_per_atom": 0.12, "mean_states_per_eV_per_atom_in_ranges_from_the_fermi_level": {"−1.5 to 0 eV": 0.26, "−0.3 to 0 eV": 0.14, "0 to 0.3 eV": 0.12, "0 to 1.5 eV": 0.14}, "shares_at_the_fermi_level_percent": {"Pd 4d": 41, "H 1s": 22, "Ac 6d": 19, "Ac 5f": 4, "the rest": 13}, "states_at_the_fermi_level_per_eV_per_atom_of_its_element": {"Ac 6d": 0.24, "Ac 5f": 0.052, "Pd 4d": 0.13, "H 1s": 0.047}}, "ground_state": {"method": "r²SCAN", "program": "our DFT code", "energy_above_hull_meV_per_atom": 3, "magnetic_order": "none"}, "notes_on_the_results": {"notes": ["Within 1.5 eV of the Fermi level the density of states, per eV and atom and averaged over about 0.1 eV, is highest (0.51) at the lower end of that range. Within 1.5 eV of the Fermi level it is lowest (0.11) at +0.10 eV."]}, "run_times": {"this_property": ["Our DFT code, r²SCAN single point with density of states (11 atoms, 448 k-points, 2,940-point k-mesh for the density of states): 4.4 min on 16 vCPUs (Intel Xeon)."]}}